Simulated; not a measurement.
{"formula": "Cs3Bi2UTe6", "space_group": "C2/m", "property": "Bader charges", "method": {"name": "r²SCAN+rVV10, with Bader's analysis of the density", "program": "our DFT code", "known_error": "In our tests on over 100 crystals, our DFT code's and VASP's mean charges of an element differed by 0.01 e in the median, and by about 0.3 e at most, in perchlorates, where our DFT code's match a calculation with all the electrons."}, "notes": ["A Bader charge is not an oxidation state: in a salt it's usually smaller, and in an alloy it also counts how the atoms share the space.", "Our own script averages the atoms' charges, and gives any maximum of the density on a bond between two like atoms of a non-metal or metalloid to those atoms.", "The values leave out spin–orbit coupling.", "The remaining notes are on the crystal's structure and ground state.", "A partly filled 5f shell has several states in r²SCAN, and a calculation can end in one that is up to 0.1 eV per atom above the lowest, with another gap and another ranking of the magnetic orders.", "The ground state's moments on uranium are the spins alone, without the orbital moments that spin–orbit coupling brings. The real moments on uranium, and their order, may be quite different, or they may vanish.", "With moments on an open 5f shell, the gap in r²SCAN+rVV10 was typically one to two thirds of HSE06's in our tests, both without spin–orbit coupling, which may narrow them.", "With spin–orbit coupling a gap in r²SCAN+rVV10 is usually too narrow, so it needn't be nearer the real one than the gap without.", "r²SCAN+rVV10 can choose the wrong magnetic order, or give one to a crystal that really has none."], "structure": {"cell": {"a": 7.999, "b": 13.855, "c": 9.245, "beta": 106.77}, "sites": [["Cs", "2a", 0, 0, 0], ["Cs", "4g", 0, 0.334, 0], ["Bi", "4h", 0, 0.1667, 0.5], ["U", "2d", 0, 0.5, 0.5], ["Te", "4i", 0.229, 0, 0.6946], ["Te", "8j", 0.233, 0.3321, 0.6951]], "relaxed_in": "r²SCAN+rVV10", "starting_structure": "a calculated one from the Alexandria database"}, "values": {"mean_charges_e": {"Cs": 0.75, "Bi": 0.89, "U": 1.73, "Te": -0.96}, "mean_basin_volumes_Å3": {"Cs": 40.8, "Bi": 27.1, "U": 25.0, "Te": 48.1}}, "ground_state": {"method": "r²SCAN+rVV10", "program": "our DFT code", "energy_above_hull_meV_per_atom": 0, "magnetic_order": "antiferromagnetic"}, "run_times": {"this_property": ["Our DFT code, r²SCAN+rVV10 single point with Bader charges, with its SCF unconverged (24 atoms, 48 k-points, spin-polarised): 13 min on 16 vCPUs (AMD EPYC).", "Our DFT code, r²SCAN+rVV10 single point with Bader charges (24 atoms, 48 k-points, spin-polarised): 47 min on 32 vCPUs (Intel Xeon).", "Together these used 29 vCPU-hours."]}}